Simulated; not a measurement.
{"formula": "V2Co4Ni3", "space_group": "C2/m", "property": "orbital make-up of the electronic states", "method": {"name": "r²SCAN, with Löwdin's projections of the states", "program": "our DFT code", "known_error": "In our tests on 61 crystals, our DFT code and VASP agreed within 0.05 eV on a centre and 1 point on a share nine times in ten, but another choice of orbitals often changes a share by 10 to 60% of itself, and typically moves a centre by 0.1 eV, or by 0.3 for an early metal's d and 0.7 for a metal's p."}, "notes": ["Our DFT code projects the states on free atoms' orbitals, made orthogonal by Löwdin's method, and our own script averages over energy, so counts and shares are approximate.", "A shell's centre is the mean energy of the middle 80% of its filled states, over all its element's atoms, and its marks are the means around their 10% and 90% points. Its count includes its share of the bonds, so a formally empty shell has one too.", "Energies are from the Fermi level, and states are counted down to −12 eV, or −17 for V 3d. A shell may have gaps between its marks, so its centre is a mean and needn't be a level. Weight in a distant band can pull a mark far out, and the centre too.", "Densities of states are of both spins, and are converged to about 5%, except beside narrow peaks and in dips. Those at the Fermi level are averaged over about 0.1 eV, so beside a steep edge they take in its tail.", "The rest of the states lies in shells that aren't named, such as most elements' outer s, or in no orbital, as between the atoms. Most metals' empty p shells aren't projected on, so their neighbours' counts and shares take in part of that weight.", "The remaining notes are on the crystal's structure and ground state.", "r²SCAN puts the magnetic metals Cr, Fe and Co too low in energy beside many of their compounds, so one that has been made can seem unstable, most of all where that element is among its competing phases.", "r²SCAN can give a metal moments that are too large, or that the real one lacks, and can choose the wrong order."], "values": {"filled_shells": {"V 3d": {"electrons_per_atom": 4.0, "centre_eV": -2.47, "lower_mark_eV": -4.7, "upper_mark_eV": -0.4}, "Co 3d": {"electrons_per_atom": 7.8, "centre_eV": -2.69, "lower_mark_eV": -4.6, "upper_mark_eV": -0.8}, "Ni 3d": {"electrons_per_atom": 8.8, "centre_eV": -2.41, "lower_mark_eV": -4.2, "upper_mark_eV": -0.9}}, "states_at_the_fermi_level_per_eV_per_atom": 0.96, "mean_states_per_eV_per_atom_in_ranges_from_the_fermi_level": {"−1.5 to 0 eV": 1.29, "−0.3 to 0 eV": 0.93, "0 to 0.3 eV": 1.01, "0 to 1.5 eV": 1.15}, "shares_at_the_fermi_level_percent": {"Co 3d": 47, "Ni 3d": 24, "V 3d": 20, "the rest": 9}, "states_at_the_fermi_level_per_eV_per_atom_of_its_element": {"V 3d": 0.88, "Co 3d": 1.02, "Ni 3d": 0.7}}, "structure": {"cell": {"a": 7.867, "b": 3.541, "c": 7.502, "beta": 108.11}, "sites": [["V", "4i", 0.3348, 0, 0.7763], ["Co", "4i", 0.0029, 0, 0.6642], ["Co", "4i", 0.3299, 0, 0.1058], ["Ni", "2a", 0, 0, 0], ["Ni", "4i", 0.3323, 0, 0.4436]], "relaxed_in": "r²SCAN", "starting_structure": "a calculated one from the Alexandria database"}, "ground_state": {"method": "r²SCAN", "program": "our DFT code", "energy_above_hull_meV_per_atom": 81, "magnetic_order": "ferrimagnetic"}, "notes_on_the_results": {"notes": ["Within 1.5 eV of the Fermi level the density of states, per eV and atom and averaged over about 0.1 eV, is highest (1.95) at −1.30 eV. Within 1.5 eV of the Fermi level it is lowest (0.80) at +0.95 eV."]}, "run_times": {"this_property": ["Our DFT code, r²SCAN single point with density of states (9 atoms, 605 k-points, 3,600-point k-mesh for the density of states, spin-polarised): 3.7 min on 16 vCPUs (Intel Xeon)."]}}